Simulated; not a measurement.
{"formula": "PtHg", "space_group": "P4/mmm", "property": "sound speeds, the Debye temperature, and rough estimates of the thermal conductivity", "method": {"name": "Christoffel's equation for sound, starting from the crystal as relaxed in LAK", "program": "VASP 6.6.1", "run_in": "LAK", "by_quantity": ["Debye temperature, longitudinal speed of sound, transverse speed of sound: LAK, from the elastic constants"], "in_general": "The elastic constants, from strained cells in the ground state's own method, give the speeds and the Debye temperature. Cahill's model gives the conductivity of a glass, and Slack's formula a rough one for the crystal, with no scattering calculated and the anharmonicity guessed from Poisson's ratio. In our test on 51 measured crystals, with r²SCAN's elastic constants, Slack's was typically off by a factor of 2.6, either way. The ground state's own program gives the stresses. Our own scripts fit the elastic constants to them, and apply the published formulas."}, "values": {"longitudinal_sound_speed_of_a_polycrystal_in_km/s": 2.89, "shear_sound_speed_of_a_polycrystal_in_km/s": 1.22, "Debye_mean_of_the_sound_speeds_in_km/s": 1.37, "highest_sound_speed_in_any_direction_in_km/s": 3.07, "lowest_sound_speed_in_any_direction_in_km/s": 1.03, "acoustic_impedance_of_a_polycrystal_in_MRayl": 49.7, "Debye_temperature_from_the_elastic_constants_in_K": 153, "least_lattice_thermal_conductivity_at_300_K_by_Cahill's_model_in_W/(m_K)": 0.4, "lattice_thermal_conductivity_at_300_K_by_Slack's_formula_in_W/(m_K)": null}, "structure": {"cell": {"a": 3.092, "c": 3.998}, "sites": [["Pt", "1a", 0, 0, 0], ["Hg", "1d", 0.5, 0.5, 0.5]], "relaxed_in": "LAK", "starting_structure": "a measured one from the Crystallography Open Database"}, "notes_on_the_results": {"notes": ["Sound, from the elastic constants by VASP's LAK: in a polycrystal 2.89 km/s lengthwise and 1.22 in shear, from a bulk modulus of 110 GPa, a shear modulus of 25.7 GPa and a density of 17.19 g/cm³. Its acoustic impedance is 49.7 MRayl.", "The three waves' speeds in km/s are 3.07, 1.15 and 1.03 along a; 2.91, 1.15 and 1.15 along c. Over all directions they range from 1.03 to 3.07.", "Debye temperature: 153 K, from a mean speed of 1.37 km/s, which is over the single crystal's directions and weights the slowest waves most.", "Cahill's model gives 0.40 W/(m K) at 300 K for the conductivity that its lattice would have as a glass, which is roughly the least that it could have.", "In LAK it is a metal, whose electrons carry and scatter heat, so Slack's estimate is left out."]}, "run_times": {"this_calculation": ["The learned potential PET-OMat, finite-difference Hessian to precondition DFT's relaxation, 4 runs (2 atoms): 1 to 2 s each on 4 vCPUs (Intel Xeon), summing to 5 s.", "VASP, LAK relaxation in a fixed cell for the elastic constants, 4 runs (2 atoms, 14,196 k-points, 1 step): 2.9 to 11 min each on 32 vCPUs (Intel Xeon), summing to 27 min.", "Together these used 14 vCPU-hours."]}}